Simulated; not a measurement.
{"formula": "Bi2TeSe2", "space_group": "R-3m", "property": "point defect", "of": {"defect": "Sn on Bi's site"}, "method": {"name": "HSE06 supercell at one k-point, with the atoms held where r²SCAN+rVV10 left them after a search in PBEsol, and corrected for its size", "program": "VASP 6.6.1, with our DFT code for the band gap and the permittivities, and pydefect 0.10.1 for the correction", "known_error": "Twenty donors' levels were 0.13 eV from measured ones on average, but the eight deeper than 0.1 eV were 0.3 off and the worst 1.2."}, "notes": ["Charges from +1 to −1 were calculated, in a supercell of 50 atoms whose images lie 11.2 Å apart. There, at one mean-value k-point, away from Γ, VASP relaxed seven defect structures with PBEsol, and then, with r²SCAN+rVV10, the best at each charge that the defect held. A relaxation stops, often at its first step in the second functional, once it is predicted to gain under 4 meV more in the first or 8 meV in the second, and that gain is counted. One that runs out of steps may have up to 50 meV left. The size correction (after Kumagai and Oba) uses a static permittivity of 16 to 104 by axis.", "Only the nearest neighbours are listed, so longer bonds may be left out.", "The remaining notes are on the crystal's structure and ground state.", "The ground state's two gaps alone don't show whether spin–orbit coupling has inverted the bands.", "Without spin–orbit coupling, the gap in r²SCAN+rVV10 of a compound of Pb, Bi or Po can be far wider than the real one, as it is in PbTe and Bi₂Te₃.", "With spin–orbit coupling a gap in r²SCAN+rVV10 is usually too narrow, unless the bands are inverted, so it needn't be nearer the real one than the gap without."], "caution": "Some of these results are doubtful; see the notes after them.", "structure": {"cell": {"a": 4.236, "c": 29.873}, "sites": [["Bi", "6c", 0, 0, 0.4043], ["Te", "3a", 0, 0, 0], ["Se", "6c", 0, 0, 0.2122]], "relaxed_in": "r²SCAN+rVV10", "starting_structure": "a calculated one from the Materials Project"}, "values": {"host_band_gap_eV": 1.19, "stable_charges": [1, -1], "further_charges_may_be_stable": true, "transition_levels": [{"charges": "+1/-1", "above_valence_band_eV": 0.52, "below_conduction_band_eV": 0.68}]}, "ground_state": {"method": "r²SCAN+rVV10", "program": "our DFT code", "energy_above_hull_meV_per_atom": 41, "magnetic_order": "none"}, "notes_on_the_results": {"notes": ["VASP then ran HSE06 on three of the defect's structures and on the perfect cell, with the atoms held. Those are the states that were stable in r²SCAN or might become so, and the hybrid hasn't tested any other charge. The valence-band top is the perfect cell's highest level, moved by r²SCAN's step from its k-point to the true top, and the gap of 1.2 eV is HSE06's by our DFT code. These values leave out spin–orbit coupling, which narrows the ground state's gap by 0.92 eV.", "As the Fermi level rises through the gap, the defect's charge goes from +1 to −1. (+1/−1) lies 0.52 eV above the valence-band top and 0.68 eV below the conduction-band bottom. It takes more than one electron at once, but there the charge 0 lies 0.05 eV higher, so near that a negative U isn't shown.", "Counting from the valence-band top, the study from r²SCAN+rVV10's energies, in the same gap, has (+1/−1) at 0.50 eV. Not all of that study's levels are settled.", "At a charge of −1, it has 3 Se at 2.87 Å and 3 Te at 3.27 Å, where Bi had 3 Se at 2.87 Å and 3 Te at 3.24 Å. At a charge of +1, it has 3 Se at 2.69 Å and 3 Te at 3.06 to 3.11 Å, where Bi had 3 Se at 2.87 Å and 3 Te at 3.24 Å.", "The remaining notes are on the crystal's structure and ground state.", "Another structure of this formula, one from the Materials Project in space group R3m, lies 40 meV per atom below the crystal."]}, "run_times": {"this_property": ["Our DFT code, r²SCAN single point, 2 runs (5 atoms): 6 s (81 k-points) and 6 s (338 k-points) on 4 vCPUs (Intel Xeon).", "Our DFT code, r²SCAN single point with band energies, 4 runs (5 atoms): from 5 s (121 k-points, bands at 4 k-points) to 8 s (81 k-points, bands at 59 k-points) on 4 vCPUs, summing to 26 s.", "Our DFT code, HSE06 single point with band energies (5 atoms, 100 k-points, bands at 7 k-points): 65 s on 16 vCPUs (AMD EPYC).", "Our DFT code, r²SCAN DFPT Γ-point phonons, permittivity and Born charges with their ground state (5 atoms, 200 k-points, 1,350-point k-mesh for the density and further k-points of its own for the field's response): 44 s on 16 vCPUs (AMD EPYC).", "pydefect, finite-size charge corrections, 8 runs: 2 to 3 s each on 4 vCPUs, summing to 20 s.", "Its runs, timed or not, include those on the perfect crystal, and the semilocal search for the defect's structures."]}}